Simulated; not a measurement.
{"formula": "Gd2O3", "space_group": "Ia-3", "property": "relaxed structure and ground state", "method": {"name": "BEEF-vdW", "program": "VASP 6.6.1", "in_general": "The crystal is relaxed with density functional theory in VASP, a plane-wave PAW code, using BEEF-vdW, a nonlocal van der Waals functional that was trained on molecules, solids and surfaces, with spin. DFT starts from a learned potential's guess (PET-MAD or PET-OMat) where that lies near the starting structure, and from the starting structure too where the guess goes far. A few collinear magnetic orders are tried wherever a moment survives, and the relaxation keeps the starting symmetry unless such an order lowers it. All this is at 0 K, for perfectly ordered crystals, without zero-point energy, spin–orbit coupling or a Hubbard U. VASP gives the energies, forces and stresses, and our own optimiser moves the atoms and the cell, with the stress corrected for the finite cutoff."}, "structure": {"cell": {"a": 10.92}, "sites": [["Gd", "8a", 0, 0, 0], ["Gd", "24d", 0.2811, 0, 0.25], ["O", "48e", 0.0992, 0.1409, 0.6293]], "relaxed_in": "BEEF-vdW", "starting_structure": "a measured one from the Crystallography Open Database", "before_relaxation": {"space_group": "Ia-3", "cell": {"a": 10.811}, "sites": [["Gd", "8a", 0, 0, 0], ["Gd", "24d", 0.2793, 0, 0.25], ["O", "48e", 0.0986, 0.139, 0.624]]}}, "values": {"volume_Å3_per_atom": 16.28, "density_g_per_cm3": 7.4, "formation_energy_eV_per_atom": -3.511, "band_gap_eV": 3.15, "least_direct_gap_eV": 3.2, "magnetic_order": "ferrimagnetic", "net_spin_moment_μB_per_formula_unit": 0.0, "largest_atomic_spin_moment_μB": 6.82}, "measured": ["Measured at 293 K: a = 10.811 Å (Delacotte et al., Chemistry of Materials, 2022; COD 4004084). The relaxed volume is 3.1% larger. In the measured cell, the relaxed fractional coordinates put every atom within 0.07 Å of its measured place."], "notes_on_the_results": {"notes": ["Relaxed Gd₂O₃: space group Ia-3, 40 atoms in the primitive cell, 16.28 Å³ per atom, 7.40 g/cm³", "Neighbours: Gd1 has 6 O at 2.35 Å [GdO₆ octahedron, angles 79 to 101°]. Gd2 has 6 O (2 at 2.31, 2 at 2.33 and 2 at 2.41 Å). O has 4 Gd at 2.31 to 2.41 Å. The shortest Gd–Gd distance is 3.63 Å.", "Formation energy: −3.511 eV per atom, from hcp Gd (space group P6_3/mmc, antiferromagnetic in BEEF-vdW, unlike the real metal) and O₂ molecules.", "Magnetism: ferrimagnetic, with no net moment. Its opposed Gd moments are equal, as in an antiferromagnet, and it counts as ferrimagnetic only because no symmetry relates their sites. Spins are opposed in 2/3 of the Gd1–Gd2 pairs at 3.63 Å and in 2/3 of the Gd2–Gd2 pairs at 3.64 Å. The moments within atomic spheres, whose radii are about 0.4 of each atom's shortest bond and so grow with it, are Gd1 6.82; Gd2 6.82 and −6.82 μB.", "No state is clearly lower than this one, of those found from eight collinear starts. On the structure relaxed from parallel spins, rougher runs with fewer k-points give the states these energies in meV per Gd, by the share of pairs that are opposed: 2/3 of Gd1–Gd2 at 3.63 Å and 1/3 of Gd1–Gd1 at 5.46 Å, −9.0; 5/6 of Gd1–Gd2 at 3.63 Å and 1/3 of Gd1–Gd1 at 5.46 Å, −8.1; half of Gd1–Gd2 at 3.63 Å and all of Gd1–Gd1 at 5.46 Å, −7.3; this order (2/3 of Gd1–Gd2 at 3.63 Å and none of Gd1–Gd1 at 5.46 Å), −7.2; all of Gd1–Gd2 at 3.63 Å and none of Gd1–Gd1 at 5.46 Å, −5.2; parallel, 0. With the full k-points, and relaxed only where that promised a gain, this state lies 7.2 meV per Gd below parallel spins. Relaxing this order promised next to no gain, so its structure is the one to which the parallel start relaxed. The list leaves out further states, from −6.9 up.", "Band gap (BEEF-vdW): 3.15 eV, indirect, from H to Γ. Both edges belong to the spin of the positive moments. The least direct gap within one spin is 3.20 eV, at Γ."]}, "run_times": {"this_calculation": ["The learned potential PET-OMat, first guess at the structure, which DFT may not use (40 atoms): 10 s on 4 vCPUs (AMD EPYC).", "VASP, BEEF-vdW single point, 13 runs (spin-polarised): from 3.9 min (40 atoms, 2×2×2 k-mesh, light settings) to 2.3 h (80 atoms, 3×3×3 k-mesh) on 32 vCPUs, summing to 8.2 h.", "The learned potential PET-OMat, finite-difference Hessian to precondition DFT's relaxation (40 atoms): 9 s on 4 vCPUs (Intel Xeon).", "VASP, BEEF-vdW relaxation (40 atoms, 2×2×2 k-mesh, spin-polarised, 3 steps): 22 min on 32 vCPUs (AMD EPYC).", "VASP, BEEF-vdW single point with band energies (40 atoms, 32 k-points, bands at 98 k-points, spin-polarised): 2.3 h on 32 vCPUs (AMD EPYC).", "Together these used 347 vCPU-hours."]}}